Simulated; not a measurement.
{"formula": "TlRhUSe3", "space_group": "Cmcm", "property": "Bader charges", "method": {"name": "r²SCAN+rVV10, with Bader's analysis of the density", "program": "our DFT code", "known_error": "In our tests on over 100 crystals, our DFT code's and VASP's mean charges of an element differed by 0.01 e in the median, and by about 0.3 e at most, in perchlorates, where our DFT code's match a calculation with all the electrons."}, "notes": ["Sites are numbered by element in the order of the structure's list, and are given only where an element's atoms differ by 0.05 e or more.", "A Bader charge is not an oxidation state: in a salt it's usually smaller, and in an alloy it also counts how the atoms share the space.", "Our own script averages the atoms' charges, and gives any maximum of the density on a bond between two like atoms of a non-metal or metalloid to those atoms.", "Electrons between the atoms, as in an electride, count as an atom's unless the density has a maximum there.", "The values leave out spin–orbit coupling.", "The remaining notes are on the crystal's structure and ground state.", "A partly filled 5f shell has several states in r²SCAN, and a calculation can end in one that is up to 0.1 eV per atom above the lowest, with another gap and another ranking of the magnetic orders.", "The ground state's moments on uranium are the spins alone, without the orbital moments that spin–orbit coupling brings. The real moments on uranium, and their order, may be quite different, or they may vanish.", "r²SCAN puts the filled 5f levels of uranium too high and the empty ones too low, which can close a gap.", "r²SCAN+rVV10 can give a metal moments that are too large, or that the real one lacks, and can choose the wrong order."], "caution": "The crystal's structure or ground state is in some doubt; see the notes after the results.", "values": {"mean_charges_e": {"Tl": 0.6, "Rh": -0.16, "U": 1.81, "Se": -0.75}, "charges_of_unlike_sites_e": {"Se1": -0.59, "Se2": -0.83}, "mean_basin_volumes_Å3": {"Tl": 27.9, "Rh": 19.0, "U": 19.2, "Se": 27.1}}, "structure": {"cell": {"a": 3.766, "b": 15.028, "c": 10.416}, "sites": [["Tl", "4c", 0, 0.2432, 0.25], ["Rh", "4c", 0, 0.5335, 0.25], ["U", "4a", 0, 0, 0], ["Se", "4c", 0, 0.93, 0.25], ["Se", "8f", 0, 0.3651, 0.5542]], "relaxed_in": "r²SCAN+rVV10", "starting_structure": "a calculated one from the Open Quantum Materials Database"}, "ground_state": {"method": "r²SCAN+rVV10", "program": "our DFT code", "energy_above_hull_meV_per_atom": 51, "magnetic_order": "antiferromagnetic", "kind_of_order_is_decided_in_this_method": false}, "notes_on_the_results": {"notes": ["The remaining notes are on the crystal's structure and ground state.", "The magnetic order is undecided, since the lowest states are too close to rank with confidence."]}, "run_times": {"this_property": ["Our DFT code, r²SCAN+rVV10 single point with Bader charges (24 atoms, 160 k-points, spin-polarised): 3.2 min on 16 vCPUs (AMD EPYC)."]}}